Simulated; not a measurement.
{"formula": "NiAsS", "space_group": "P2_13", "property": "electric field gradients and quadrupole couplings", "method": {"name": "r²SCAN", "program": "our DFT code", "known_error": "In our tests on 74 crystals, none a known magnet or with a U, 83 quadrupole couplings lay typically 10% from the measured ones, but small ones can be far off, and in four salts with nearly degenerate d orbitals Fe's Mössbauer splittings were mostly 1.6 to 3 times too large."}, "notes": ["The gradients are for atoms at rest. Vzz is the tensor's principal value of largest size. A coupling is the size of eQVzz/h, for the isotope's tabulated quadrupole moment Q (Stone, IAEA, INDC(NDS)-0833, 2021).", "The gradient at Ni is less sure than the known error says. In our repeats of gradients over 0.3 × 10²¹ V/m² that passed our other checks, our DFT code's and VASP's sizes differed by over a quarter at 17 of 48 sites of Ni and 12 of 44 of Ir, against 4% of all others.", "The gradients are those of the magnetic state, whose order, uneven filling of the orbitals or slight distortion can give a site a gradient or an asymmetry that the structure's symmetry forbids. Where it makes a site's atoms differ, the largest is given. An NQR line leaves out the hyperfine field of that order, which would split it."], "caution": "Some of these results are doubtful; see the notes after them.", "values": {"sites": {"Ni": {"Vzz_1e21_V_per_m2": -1.46, "asymmetry": 0.0, "isotope": "61Ni", "quadrupole_coupling_size_MHz": 5.7, "highest_NQR_line_MHz": 2.85}, "As": {"Vzz_1e21_V_per_m2": 19.9, "asymmetry": 0.0, "Vzz_axis": "along ⟨111⟩ (towards a neighbouring S)", "isotope": "75As", "quadrupole_coupling_size_MHz": 150, "highest_NQR_line_MHz": 75.0}, "S": {"Vzz_1e21_V_per_m2": 6.61, "asymmetry": 0.0, "isotope": "33S", "quadrupole_coupling_size_MHz": 11.1, "highest_NQR_line_MHz": 5.55}}}, "structure": {"cell": {"a": 5.676}, "sites": [["Ni", "4a", 0.2553, 0.2553, 0.2553], ["As", "4a", 0.6311, 0.6311, 0.6311], ["S", "4a", 0.8649, 0.8649, 0.8649]], "relaxed_in": "r²SCAN", "starting_structure": "a measured one from the Crystallography Open Database"}, "ground_state": {"method": "r²SCAN", "program": "our DFT code", "energy_above_hull_meV_per_atom": 0, "magnetic_order": "ferromagnetic", "kind_of_order_is_decided_in_this_method": false}, "notes_on_the_results": {"notes": ["Among the atoms of As, Vzz lies along 4 different directions.", "By Löwdin's projections, As's p orbital along the axis of Vzz holds 0.86 electrons, and the two across it 1.20 each on average. These counts move charge from anions to cations, so they compare only between sites with like neighbours, and to about 0.03 electron. In our tests such counts followed large changes of a gradient, but not always those of about 10%.", "At Ni and S, a coarser mesh of k-points may change the gradient by up to a quarter, or by 0.04 × 10²¹ V/m² where it is small.", "The remaining notes are on the crystal's structure and ground state.", "The magnetic order is undecided, since the lowest states are too close to rank with confidence. DFT often gives a metal weak moments that the real one lacks, so this one's may not be real."]}, "run_times": {"this_property": ["Our DFT code, r²SCAN single point with electric field gradients (12 atoms, 1,024 k-points, spin-polarised): 64 s on 16 vCPUs (AMD EPYC).", "Our DFT code, r²SCAN single point with electric field gradients (12 atoms, 432 k-points, spin-polarised): 9.2 min on 4 vCPUs (AMD EPYC).", "Our DFT code, r²SCAN single point (12 atoms, 432 k-points, spin-polarised): 9.5 min on 4 vCPUs (AMD EPYC).", "Together these used 92 vCPU-minutes."]}}